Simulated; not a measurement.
{"formula": "AgCd2InS4", "space_group": "I-42m", "property": "point defect", "of": {"defect": "interstitial H"}, "method": {"name": "HSE06 supercell at one k-point, with the atoms held where r²SCAN+rVV10 left them after a search in PBEsol, and corrected for its size", "program": "VASP 6.6.1, with our DFT code for the band gap and the permittivities, and pydefect 0.10.1 for the correction", "known_error": "Hydrogen's levels were 0.09 eV from measured ones on average in eight semiconductors."}, "notes": ["Charges from +1 to −1 were calculated, in a supercell of 48 atoms whose images lie 10.9 Å apart. There, at one mean-value k-point, away from Γ, VASP relaxed ten defect structures with PBEsol, and then, with r²SCAN+rVV10, the best at each charge that the defect held. A relaxation stops, often at its first step in the second functional, once it is predicted to gain under 4 meV more in the first or 8 meV in the second, and that gain is counted. One that runs out of steps may have up to 50 meV left. The size correction (after Kumagai and Oba) uses a static permittivity of 9.1 to 9.3 by axis.", "Only its likeliest places were calculated, so a lower one may have been missed. Only the nearest neighbours are listed, so longer bonds may be left out.", "A shallow level's depth isn't the hybrid's own, since the model takes its mass and permittivity from the study in r²SCAN.", "The remaining notes are on the crystal's structure and ground state.", "r²SCAN+rVV10 puts Cu's and Ag's filled d levels too high, so such a compound's gap is typically 0.6 to 1.1 eV too narrow, and can close."], "structure": {"cell": {"a": 5.864, "c": 11.463}, "sites": [["Ag", "2a", 0, 0, 0], ["Cd", "4d", 0, 0.5, 0.25], ["In", "2b", 0, 0, 0.5], ["S", "8i", 0.2444, 0.2444, 0.377]], "relaxed_in": "r²SCAN+rVV10", "starting_structure": "a calculated one from the Alexandria database"}, "values": {"host_band_gap_eV": 1.76, "stable_charges": [1, 0], "transition_levels": [{"charges": "+1/0", "above_valence_band_eV": 1.74, "below_conduction_band_eV": 0.03, "kind": "shallow donor"}]}, "ground_state": {"method": "r²SCAN+rVV10", "program": "our DFT code", "energy_above_hull_meV_per_atom": 5, "magnetic_order": "none"}, "notes_on_the_results": {"notes": ["VASP then ran HSE06 on three of the defect's structures and on the perfect cell, with the atoms held. Those are the states that were stable in r²SCAN or might become so, and the hybrid hasn't tested any other charge. The valence-band top is the perfect cell's highest level, moved by r²SCAN's step from its k-point to the true top, and the gap of 1.8 eV is HSE06's by our DFT code.", "As the Fermi level rises through the gap, the defect's charge goes from +1 to 0. (+1/0) is shallow: no deeper state of its electron was found, and a hydrogen-like model with a calculated band mass of 0.16 free-electron masses binds it by roughly 0.025 eV. No negative state was found to be stable in the gap (though the crossing (+1/−1) lies only 0.11 eV inside the conduction band).", "Counting from the valence-band top, the study from r²SCAN+rVV10's energies, in the same gap, has (+1/−1) at 1.70 eV.", "At a charge of +1, it has 1 S at 1.39 Å."]}, "run_times": {"this_property": ["Our DFT code, r²SCAN single point, 2 runs (8 atoms): 9 s (75 k-points) and 10 s (200 k-points) on 4 vCPUs (AMD EPYC).", "Our DFT code, r²SCAN single point with band energies, 3 runs (8 atoms): from 7 s (75 k-points, bands at 3 k-points) to 15 s (75 k-points, bands at 49 k-points) on 4 vCPUs (AMD EPYC), summing to 32 s.", "Our DFT code, HSE06 single point (8 atoms, 75 k-points): 25 s on 16 vCPUs (AMD EPYC).", "Our DFT code, r²SCAN DFPT Γ-point phonons, permittivity and Born charges with their ground state (8 atoms, 147 k-points, 8×8×8 k-mesh for the density and further k-points of its own for the field's response): 71 s on 16 vCPUs (AMD EPYC).", "pydefect, finite-size charge corrections, 13 runs: 2 to 3 s each on 4 vCPUs, summing to 33 s.", "Its runs, timed or not, include those on the perfect crystal, and the semilocal search for the defect's structures."]}}